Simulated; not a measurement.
{"material": "amorphous SiO₂/largely crystalline HfO₂ with an oxide layer of 50% Ag and 50% Lu, at 10.9×10¹⁴ cations/cm²", "family": "thinner and thicker dipole layers between amorphous silica and largely crystalline hafnia", "design": {"dopant": "Lu", "codopant": "Ag", "share": 50, "cations": 12}, "added_cations_1e14_per_cm2": {"Ag": 5.44, "Lu": 5.44}, "method": "Learned potentials made this structure. NEP89 quenched the two films, and PET-MAD relaxed them, and then, with every mass set to 25 u, melted the middle of the stack at 5000 K, held it at 3200 K for 4.5 ps, cooled it to 1400 K in 9 ps and then to 100 K, and relaxed it. r²SCAN at 500 eV (PAW, Γ point, dipole correction) then relaxed it for up to 12 steps, towards 0.12 eV/Å. Atoms tagged 0 stayed where the potentials put them, and those tagged 2 moved as one body. The undoped stacks' and crystalline oxides' values were calculated beforehand in the DFT code, with the same PAW files. A threshold shift is the vacuum step of a blank, which is the same stack with a layer of HfO₂, less this stack's. The blank's layer has as many cations as this one. What HSE06 adds to the blank is taken from a blank with eight. No cell was tested for whether bonds still join the silica to the hafnia.", "check_against_measurements": "At this dose the method failed its check. With La, Al and Y, mean shifts from the blank were 0.37 V off, where predicting no shift gives 0.29, though the three came out in the measured order. From the stack with no layer, which wasn't the check's zero, they were 0.20 V off. The measured values were interpolated or scaled from other doses, and the other elements and quantities are unchecked at this one. No measured shift was compared for Ag. No measured shift was compared for Lu.", "limits": "There is no silicon channel, gate metal or fixed charge, and the layer was put at the interface by hand. The potentials have no explicit long-range electrostatics. PET-MAD's energies favour large dipoles more than r²SCAN's do, so it probably exaggerates differences between layers. The slab's free faces can set its gap. The melt's height is fixed by an assumed volume for each oxide, which the added thickness mostly repeats.", "note": "This is one small glass. Its step scatters from glass to glass by 0.6 to 1.2 V, depending on the layer, so only the mean of many is a prediction. A state's shares are as the DFT code divides it among the atoms, and another division would give other shares.", "zero_of_the_shifts": "The blank only adds HfO₂ to HfO₂, which should shift nothing, yet its vacuum step lies 0.41 ± 0.05 V from that of the stack with no layer, for an unknown cause. So the zero of these shifts is unsure by about that much, and those from the blank were mostly more negative than the measured ones.", "threshold_shift_of_all_cells_V": {"mean": -1.001, "standard_error": 0.092, "cells": 122, "mean_from_the_stack_with_no_layer": -0.573}, "r2SCAN": {"vacuum_step_hafnia_less_silica_eV": 0.013, "slab_gap_eV": 1.358, "highest_filled_state_shares": {"Si": 0.0, "O": 0.95, "Hf": 0.05, "Lu": 0.0, "Ag": 0.0}, "lowest_empty_state_shares": {"Si": 0.01, "O": 0.34, "Hf": 0.02, "Lu": 0.02, "Ag": 0.61}, "threshold_shift_V": -0.718, "largest_force_left_eV_per_angstrom": 0.082, "dopants": {"Ag": {"effective_coordination_number": 1.92, "oxygen_bond_angstrom": 2.151, "share_of_its_oxygens_on_Si": 0.3, "share_of_its_oxygens_on_Hf": 0.6}, "Lu": {"effective_coordination_number": 4.81, "oxygen_bond_angstrom": 2.165, "share_of_its_oxygens_on_Si": 0.35, "share_of_its_oxygens_on_Hf": 0.65}}, "Si_O_Si_bridges": 44, "oxygens_on_one_Si": 8, "O_O_bonds": 0}, "structure_from_the_learned_potentials": {"cell_angstrom": [10.5, 10.5, 30.0], "elements": "Si Si O O Si O Si O O O O O Si O O O Si O O O O Si O O Si O O O O O Si O O O O O O Si O O Si O O O Si O O O O O O Si O Si O O O Si O Si Si O Si Si Si Si Si O Si O Si O O O O Hf O Hf O O Hf O O Hf Hf Hf O Hf Hf O Hf O O O O O O O O Hf Hf O O O Hf Hf O Hf O O O O O Hf O O Hf Hf O O O Hf O O O O O Hf O O O Hf Hf O O O O Hf Hf Hf O O O O O Lu O O O O Ag Lu O Ag O Lu Lu O Lu Ag O O Ag O Ag Lu O Ag", "tags": "111011001010100101001111001110011000111011100111001000000111101000000110222122221111121121111222212122212212221121122211112111211122212211212121111111111111111111111111", "positions_angstrom": [[0.696, 7.813, 10.691], [10.478, 4.97, 11.27], [0.904, 6.173, 10.662], [8.092, 8.083, 7.871], [0.125, 2.548, 9.195], [0.854, 8.324, 12.185], [3.524, 4.917, 7.896], [3.116, 3.634, 6.952], [4.227, 9.025, 10.616], [4.098, 6.416, 5.404], [4.11, 3.118, 11.396], [0.769, 2.7, 5.975], [2.993, 9.76, 9.842], [2.774, 8.664, 6.374], [2.64, 6.227, 7.537], [7.687, 1.683, 9.792], [5.498, 5.743, 6.037], [0.215, 3.723, 10.293], [1.29, 6.825, 5.449], [4.812, 10.078, 5.968], [7.179, 7.24, 10.766], [4.53, 4.626, 10.884], [8.788, 5.256, 11.375], [2.872, 0.757, 10.537], [6.309, 0.128, 6.163], [5.06, 5.32, 7.543], [7.836, 6.659, 15.674], [4.206, 5.802, 11.984], [3.626, 4.759, 9.522], [6.863, 2.955, 7.606], [2.055, 2.389, 6.932], [5.187, 1.752, 9.522], [5.837, 6.46, 14.056], [10.346, 6.828, 7.79], [1.585, 2.335, 8.49], [8.13, 5.674, 8.884], [1.702, 8.774, 9.784], [7.785, 8.512, 11.63], [4.832, 0.599, 12.102], [6.619, 6.899, 5.981], [8.693, 0.902, 10.794], [10.13, 1.235, 10.04], [9.67, 7.787, 10.018], [3.594, 10.123, 8.404], [2.75, 7.057, 6.144], [8.497, 1.505, 12.296], [6.163, 4.766, 10.581], [6.438, 9.165, 12.286], [6.418, 1.572, 5.403], [9.166, 7.465, 5.549], [8.612, 7.971, 12.901], [3.431, 10.082, 6.797], [10.021, 4.987, 6.038], [7.791, 7.989, 6.263], [2.642, 0.963, 6.433], [6.151, 4.342, 5.429], [6.517, 0.387, 7.748], [4.389, 6.703, 13.353], [3.233, 6.39, 14.446], [4.884, 9.424, 12.035], [4.258, 1.59, 10.862], [9.66, 3.036, 7.959], [7.498, 5.674, 10.415], [9.029, 7.041, 8.71], [10.364, 6.546, 6.179], [6.956, 3.012, 5.973], [6.589, 1.735, 8.633], [8.534, 3.008, 5.576], [9.867, 3.431, 6.384], [0.273, 4.791, 12.828], [6.267, 6.278, 15.659], [7.341, 9.453, 5.71], [6.001, 7.397, 24.59], [8.394, 9.146, 22.583], [3.194, 0.396, 24.538], [2.442, 2.496, 17.332], [5.672, 2.147, 22.779], [9.81, 0.393, 23.068], [6.001, 0.397, 24.591], [3.144, 9.147, 22.581], [5.797, 0.852, 17.427], [0.68, 3.602, 17.31], [5.558, 7.378, 16.631], [4.638, 3.384, 15.481], [0.183, 4.065, 19.213], [7.145, 9.146, 24.168], [9.129, 8.679, 18.689], [8.046, 2.108, 20.424], [4.559, 7.396, 23.064], [6.437, 9.23, 18.662], [3.259, 5.583, 20.523], [1.228, 9.389, 19.353], [5.392, 3.551, 13.698], [5.672, 5.646, 22.778], [3.143, 2.148, 22.581], [0.752, 0.393, 24.594], [3.143, 5.65, 22.582], [3.767, 8.24, 18.227], [8.442, 3.897, 24.542], [8.108, 5.776, 20.434], [1.897, 5.644, 24.169], [6.001, 3.898, 24.592], [0.422, 9.145, 22.781], [2.804, 2.293, 15.246], [7.146, 5.646, 24.169], [1.896, 2.144, 24.169], [0.049, 6.596, 14.936], [7.146, 2.145, 24.169], [0.751, 3.894, 24.597], [3.192, 3.896, 24.537], [5.82, 4.842, 16.245], [9.648, 3.923, 20.938], [8.393, 2.147, 22.584], [5.405, 7.489, 19.174], [5.975, 1.794, 15.63], [3.193, 7.397, 24.54], [9.809, 7.394, 23.069], [4.56, 3.897, 23.064], [3.793, 0.355, 17.479], [9.566, 2.145, 19.011], [6.754, 5.962, 18.842], [0.232, 7.46, 19.168], [0.421, 5.644, 22.782], [8.34, 3.894, 14.399], [2.089, 9.0, 15.583], [7.52, 10.259, 16.374], [0.421, 2.145, 22.784], [2.346, 9.405, 17.558], [9.627, 7.403, 20.947], [9.676, 0.332, 20.878], [0.753, 7.394, 24.594], [1.898, 9.143, 24.168], [9.809, 3.894, 23.07], [6.988, 7.55, 20.709], [8.442, 7.397, 24.543], [8.442, 0.395, 24.541], [7.074, 0.403, 20.768], [8.046, 9.23, 20.474], [4.561, 0.398, 23.066], [0.578, 0.857, 19.494], [5.671, 9.147, 22.778], [4.507, 2.687, 17.61], [8.393, 5.648, 22.584], [4.315, 7.25, 20.878], [1.389, 5.647, 19.815], [8.98, 5.946, 13.884], [9.489, 5.728, 18.861], [3.037, 4.38, 16.493], [4.162, 5.708, 18.704], [1.748, 2.516, 19.427], [8.259, 9.527, 14.43], [5.648, 4.027, 18.942], [1.096, 0.756, 17.485], [9.534, 0.762, 16.474], [4.388, 4.019, 20.806], [3.263, 6.44, 16.85], [7.692, 8.324, 17.159], [1.417, 7.38, 17.568], [1.484, 7.665, 14.078], [10.206, 1.613, 13.805], [8.408, 9.806, 10.84], [7.162, 3.943, 20.485], [2.168, 0.388, 14.697], [4.151, 8.345, 13.057], [1.586, 3.718, 14.131], [7.067, 2.407, 13.807], [6.756, 2.026, 18.694], [9.743, 3.612, 15.859]]}, "structure_after_r2SCAN": {"cell_angstrom": [10.5, 10.5, 30.0], "elements": "Si Si O O Si O Si O O O O O Si O O O Si O O O O Si O O Si O O O O O Si O O O O O O Si O O Si O O O Si O O O O O O Si O Si O O O Si O Si Si O Si Si Si Si Si O Si O Si O O O O Hf O Hf O O Hf O O Hf Hf Hf O Hf Hf O Hf O O O O O O O O Hf Hf O O O Hf Hf O Hf O O O O O Hf O O Hf Hf O O O Hf O O O O O Hf O O O Hf Hf O O O O Hf Hf Hf O O O O O Lu O O O O Ag Lu O Ag O Lu Lu O Lu Ag O O Ag O Ag Lu O Ag", "tags": "111011001010100101001111001110011000111011100111001000000111101000000110222122221111121121111222212122212212221121122211112111211122212211212121111111111111111111111111", "positions_angstrom": [[0.718, 7.76, 10.589], [10.499, 4.953, 11.188], [0.89, 6.119, 10.471], [8.092, 8.083, 7.871], [0.122, 2.507, 9.172], [0.91, 8.249, 12.077], [3.524, 4.917, 7.896], [3.116, 3.634, 6.952], [4.217, 8.999, 10.578], [4.098, 6.416, 5.404], [4.05, 3.093, 11.364], [0.769, 2.7, 5.975], [2.977, 9.734, 9.822], [2.774, 8.664, 6.374], [2.64, 6.227, 7.537], [7.684, 1.711, 9.802], [5.498, 5.743, 6.037], [0.192, 3.616, 10.334], [1.29, 6.825, 5.449], [4.812, 10.078, 5.968], [7.147, 7.198, 10.736], [4.533, 4.586, 10.857], [8.81, 5.234, 11.326], [2.843, 0.727, 10.524], [6.309, 0.128, 6.163], [5.06, 5.32, 7.543], [7.896, 6.671, 15.487], [4.195, 5.799, 11.898], [3.623, 4.73, 9.504], [6.863, 2.955, 7.606], [2.055, 2.389, 6.932], [5.177, 1.756, 9.504], [5.892, 6.406, 13.896], [10.346, 6.828, 7.79], [1.585, 2.335, 8.49], [8.13, 5.674, 8.884], [1.701, 8.74, 9.689], [7.78, 8.502, 11.526], [4.827, 0.582, 12.05], [6.619, 6.899, 5.981], [8.72, 0.838, 10.696], [10.134, 1.136, 9.907], [9.658, 7.781, 10.012], [3.594, 10.123, 8.404], [2.75, 7.057, 6.144], [8.65, 1.366, 12.228], [6.17, 4.708, 10.555], [6.457, 9.169, 12.206], [6.418, 1.572, 5.403], [9.166, 7.465, 5.549], [8.674, 8.001, 12.76], [3.431, 10.082, 6.797], [10.021, 4.987, 6.038], [7.791, 7.989, 6.263], [2.642, 0.963, 6.433], [6.151, 4.342, 5.429], [6.517, 0.387, 7.748], [4.43, 6.691, 13.255], [3.284, 6.366, 14.348], [4.902, 9.412, 11.98], [4.23, 1.571, 10.831], [9.66, 3.036, 7.959], [7.489, 5.64, 10.396], [9.029, 7.041, 8.71], [10.364, 6.546, 6.179], [6.956, 3.012, 5.973], [6.589, 1.735, 8.633], [8.534, 3.008, 5.576], [9.867, 3.431, 6.384], [0.381, 4.89, 12.732], [6.343, 6.259, 15.495], [7.341, 9.453, 5.71], [6.166, 7.449, 24.29], [8.559, 9.198, 22.282], [3.359, 0.448, 24.237], [2.625, 2.487, 17.134], [5.837, 2.199, 22.478], [9.976, 0.445, 22.768], [6.166, 0.45, 24.29], [3.309, 9.2, 22.28], [5.936, 0.85, 17.22], [0.83, 3.6, 17.027], [5.595, 7.374, 16.397], [4.786, 3.374, 15.274], [0.345, 4.126, 18.922], [7.31, 9.198, 23.867], [9.237, 8.697, 18.399], [8.208, 2.182, 20.128], [4.724, 7.449, 22.763], [6.461, 9.377, 18.275], [3.429, 5.609, 20.249], [1.329, 9.428, 19.064], [5.569, 3.564, 13.494], [5.837, 5.698, 22.478], [3.308, 2.2, 22.28], [0.917, 0.446, 24.293], [3.308, 5.702, 22.281], [3.848, 8.315, 17.971], [8.607, 3.95, 24.242], [8.253, 5.88, 20.128], [2.062, 5.696, 23.868], [6.166, 3.95, 24.291], [0.587, 9.198, 22.48], [2.971, 2.358, 14.952], [7.311, 5.698, 23.868], [2.062, 2.197, 23.868], [0.043, 6.642, 14.836], [7.311, 2.198, 23.868], [0.916, 3.947, 24.296], [3.357, 3.949, 24.236], [5.99, 4.806, 16.097], [9.832, 3.944, 20.631], [8.558, 2.2, 22.283], [5.514, 7.589, 18.901], [6.082, 1.76, 15.386], [3.358, 7.449, 24.239], [9.974, 7.446, 22.768], [4.725, 3.95, 22.764], [3.85, 0.429, 17.162], [9.749, 2.17, 18.729], [6.943, 6.122, 18.508], [0.363, 7.492, 18.864], [0.586, 5.697, 22.481], [8.468, 3.88, 14.208], [2.072, 9.14, 15.288], [7.705, 10.317, 16.091], [0.586, 2.197, 22.483], [2.426, 9.456, 17.279], [9.787, 7.447, 20.638], [9.823, 0.37, 20.586], [0.918, 7.447, 24.293], [2.063, 9.196, 23.867], [9.974, 3.946, 22.769], [7.128, 7.663, 20.393], [8.607, 7.449, 24.242], [8.608, 0.447, 24.24], [7.224, 0.469, 20.448], [8.226, 9.316, 20.226], [4.726, 0.45, 22.765], [0.755, 0.914, 19.27], [5.837, 9.2, 22.477], [4.698, 2.667, 17.376], [8.558, 5.701, 22.283], [4.459, 7.296, 20.595], [1.579, 5.696, 19.46], [9.02, 5.973, 13.744], [9.647, 5.768, 18.56], [3.216, 4.361, 16.353], [4.362, 5.788, 18.455], [1.933, 2.574, 19.156], [8.481, 9.597, 14.225], [5.849, 4.12, 18.591], [1.215, 0.809, 17.25], [9.604, 0.871, 16.442], [4.576, 4.07, 20.486], [3.37, 6.445, 16.678], [7.789, 8.364, 16.906], [1.521, 7.452, 17.232], [1.525, 7.628, 13.972], [10.369, 1.57, 13.707], [8.336, 9.771, 10.657], [7.354, 4.035, 20.131], [2.41, 0.464, 14.428], [4.195, 8.328, 13.002], [1.709, 3.716, 13.883], [7.207, 2.367, 13.641], [6.978, 2.071, 18.364], [9.887, 3.633, 15.625]]}, "run_times": ["melt and quench of 2 cells with the learned potential PET-MAD, 64 runs (168 atoms): 2,308 to 5,326 s each on 4 vCPUs (AMD EPYC, Intel Xeon).", "r²SCAN relaxation, 125 runs (168 atoms): 147 to 1,434 s each on 16 vCPUs (AMD EPYC, Intel Xeon).", "HSE06 single point, 4 runs (168 atoms): 546 to 1,213 s each on 16 vCPUs (AMD EPYC, Intel Xeon)."]}